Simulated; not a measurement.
{"formula": "Cs3IrCl7", "space_group": "P4/mbm", "property": "altermagnetism and spin splitting", "method": {"name": "r²SCAN+rVV10", "program": "dft", "known_error": "Its classing of a given order agreed with a second analysis for all 137 antiferromagnets in our tests, so it is as sure as the calculated order and structure."}, "notes": ["These values belong to the calculated collinear order, which may well not be the real one, and another order would have others.", "In the calculated order, spins are opposed in half of the Ir–Ir pairs at 6.97 Å and in all at 7.08 Å. The real crystal's pattern can be another.", "The values leave out spin–orbit coupling.", "The remaining notes are on the crystal's structure and ground state.", "Without a U, the gap in r²SCAN+rVV10 of a compound with moments on an open d shell can be several times too narrow.", "The magnetic orders were compared without spin–orbit coupling, which is strong on Ir, and can change which is lowest.", "r²SCAN+rVV10 can choose the wrong magnetic order, or give one to a crystal that really has none."], "caution": "The crystal's structure or ground state is in some doubt; see the notes after the results.", "structure": {"cell": {"a": 9.854, "c": 7.08}, "sites": [["Cs", "2a", 0, 0, 0], ["Cs", "4h", 0.1799, 0.6799, 0.5], ["Ir", "2d", 0, 0.5, 0], ["Cl", "2b", 0, 0, 0.5], ["Cl", "4g", 0.1689, 0.6689, 0], ["Cl", "8k", 0.3828, 0.8828, 0.2308]], "relaxed_in": "r²SCAN+rVV10", "starting_structure": "a calculated one from the Alexandria database"}, "values": {"is_altermagnet": false, "largest_spin_moment_within_a_sphere_μB": 0.54, "best_other_order_less_best_altermagnet_meV_per_magnetic_atom": -5.7}, "ground_state": {"method": "r²SCAN+rVV10", "program": "dft", "energy_above_hull_meV_per_atom": 32, "magnetic_order": "antiferromagnetic"}, "notes_on_the_results": {"notes": ["It isn't an altermagnet, since a translation takes one spin's atoms to the other's, which makes the two spins' bands the same at every k-point. Of the orders that were searched, the best altermagnet lies 5.7 meV per Ir higher. That compares the best order of each sort on the structure and k-points of the search's rougher runs, and so leaves out what each gains by relaxing.", "The remaining notes are on the crystal's structure and ground state.", "The ground state's band edges weren't searched for again with spin–orbit coupling, so its gap with that may be too wide.", "Spin–orbit coupling takes the ground state's largest spin moment from 0.54 to 0.33 μB."]}}